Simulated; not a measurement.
{"formula": "FeNi2Zn", "space_group": "I4/mmm", "property": "orbital make-up of the electronic states", "method": {"name": "r²SCAN, with Löwdin's projections of the states", "program": "our DFT code", "known_error": "In our tests on 61 crystals, our DFT code and VASP agreed within 0.05 eV on a centre and 1 point on a share nine times in ten, but another choice of orbitals often changes a share by 10 to 60% of itself, and typically moves a centre by 0.1 eV, or by 0.3 for an early metal's d and 0.7 for a metal's p."}, "notes": ["Our DFT code projects the states on free atoms' orbitals, made orthogonal by Löwdin's method, and our own script averages over energy, so counts and shares are approximate.", "A shell's centre is the mean energy of the middle 80% of its filled states, over all its element's atoms, and its marks are the means around their 10% and 90% points. Its count includes its share of the bonds, so a formally empty shell has one too.", "In our tests against measurement (in arXiv:1505.05245 and arXiv:2007.11150), r²SCAN put the d states of Zn and Cd 1.6 to 3.2 eV too high.", "Energies are from the Fermi level, and states are counted down to −12 eV, or −17 for Zn 3d. A shell may have gaps between its marks, so its centre is a mean and needn't be a level. Weight in a distant band can pull a mark far out, and the centre too.", "Densities of states are of both spins, and are converged to about 5%, except beside narrow peaks and in dips. Those at the Fermi level are averaged over about 0.1 eV, so beside a steep edge they take in its tail.", "The rest of the states lies in shells that aren't named, such as most elements' outer s, or in no orbital, as between the atoms. Most metals' empty p shells aren't projected on, so their neighbours' counts and shares take in part of that weight.", "The remaining notes are on the crystal's structure and ground state.", "r²SCAN puts the magnetic metals Cr, Fe and Co too low in energy beside many of their compounds, so one that has been made can seem unstable, most of all where that element is among its competing phases.", "r²SCAN can give a metal moments that are too large, or that the real one lacks, and can choose the wrong order."], "structure": {"cell": {"a": 3.713, "c": 6.645}, "sites": [["Fe", "2a", 0, 0, 0], ["Ni", "4d", 0, 0.5, 0.25], ["Zn", "2b", 0, 0, 0.5]], "relaxed_in": "r²SCAN", "starting_structure": "a calculated one from the Alexandria database"}, "values": {"filled_shells": {"Fe 3d": {"electrons_per_atom": 6.6, "centre_eV": -3.55, "lower_mark_eV": -5.2, "upper_mark_eV": -1.4}, "Ni 3d": {"electrons_per_atom": 8.9, "centre_eV": -2.34, "lower_mark_eV": -4.1, "upper_mark_eV": -1.2}, "Zn 3d": {"electrons_per_atom": 10.0, "centre_eV": -7.58, "lower_mark_eV": -7.8, "upper_mark_eV": -6.9}}, "states_at_the_fermi_level_per_eV_per_atom": 0.29, "mean_states_per_eV_per_atom_in_ranges_from_the_fermi_level": {"−1.5 to 0 eV": 0.76, "−0.3 to 0 eV": 0.36, "0 to 0.3 eV": 0.29, "0 to 1.5 eV": 0.78}, "shares_at_the_fermi_level_percent": {"Ni 3d": 40, "Fe 3d": 23, "Zn 3d": 1, "the rest": 36}, "states_at_the_fermi_level_per_eV_per_atom_of_its_element": {"Fe 3d": 0.27, "Ni 3d": 0.24, "Zn 3d": 0.008}}, "ground_state": {"method": "r²SCAN", "program": "our DFT code", "energy_above_hull_meV_per_atom": 13, "magnetic_order": "ferromagnetic"}, "notes_on_the_results": {"notes": ["Within 1.5 eV of the Fermi level the density of states, per eV and atom and averaged over about 0.1 eV, is highest (2.55) at the lower end of that range. Within 1.5 eV of the Fermi level it is lowest (0.28) at +0.10 eV."]}, "run_times": {"this_property": ["Our DFT code, r²SCAN single point with density of states (4 atoms, 11×11×11 k-mesh, 20×20×20 k-mesh for the density of states, spin-polarised): 19 s on 16 vCPUs (AMD EPYC)."]}}